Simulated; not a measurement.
{"formula": "RbIrOsO6", "space_group": "Imma", "property": "band gap", "method": {"name": "HSE06, without phonons or spin–orbit coupling", "program": "dft", "known_error": "In our tests HSE06 closed several narrow gaps, of up to 0.3 eV, and an optical one of 0.75 eV. A zero can also be false where the real crystal has a lower symmetry."}, "notes": ["The calculation keeps the crystal's symmetry, so it could miss a gap that needs orbitals or charges to order, or atoms to pair."], "structure": {"cell": {"a": 7.066, "b": 7.202, "c": 10.103}, "sites": [["Rb", "4e", 0, 0.25, 0.6232], ["Ir", "4c", 0.25, 0.25, 0.25], ["Os", "4a", 0, 0, 0], ["O", "4e", 0, 0.25, 0.324], ["O", "4e", 0, 0.25, 0.9409], ["O", "16j", 0.1891, 0.0535, 0.124]], "relaxed_in": "r²SCAN", "starting_structure": "a calculated one from the Alexandria database"}, "values": {"band_gap_eV": 0.0, "band_gap_with_spin_orbit_eV": null}, "ground_state": {"method": "r²SCAN", "program": "dft", "energy_above_hull_meV_per_atom": 45, "band_gap_eV": 0.0, "band_gap_with_spin_orbit_eV": 0.0, "magnetic_order": "none"}, "notes_on_the_results": {"notes": ["HSE06 with spin–orbit coupling wasn't run, since so plain a metal would have no gap with it either."]}, "run_times": {"this_property": ["HSE06 single point with band energies (18 atoms, 4×4×4 k-mesh, bands at 10 k-points): 89 s on 16 vCPUs (Intel Xeon).", "HSE06 single point (18 atoms, 4×4×4 k-mesh): 25 s on 16 vCPUs (Intel Xeon).", "Together these used 30 vCPU-minutes."]}}